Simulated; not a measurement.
{"formula": "PtGa5", "space_group": "P2_1/m", "property": "Bader charges", "method": {"name": "r²SCAN, with Bader's analysis of the density", "program": "our DFT code", "known_error": "In our tests on over 100 crystals, our DFT code's and VASP's mean charges of an element differed by 0.01 e in the median, and by about 0.3 e at most, in perchlorates, where our DFT code's match a calculation with all the electrons."}, "notes": ["Sites are numbered by element in the order of the structure's list, and are given only where an element's atoms differ by 0.05 e or more.", "A Bader charge is not an oxidation state: in a salt it's usually smaller, and in an alloy it also counts how the atoms share the space.", "Our own script averages the atoms' charges, and gives any maximum of the density on a bond between two like atoms of a non-metal or metalloid to those atoms.", "Electrons between the atoms, as in an electride, count as an atom's unless the density has a maximum there.", "The values leave out spin–orbit coupling."], "caution": "The crystal's structure or ground state is in some doubt; see the notes after the results.", "values": {"mean_charges_e": {"Pt": -1.38, "Ga": 0.28}, "charges_of_unlike_sites_e": {"Ga1": 0.35, "Ga2": 0.36, "Ga3": 0.47, "Ga4": 0.49, "Ga5": 0.11, "Ga6": 0.13, "Ga7": 0.4, "Ga8": 0.37, "Ga9": 0.05, "Ga10": 0.03, "Ga11": 0.37}, "mean_basin_volumes_Å3": {"Pt": 22.3, "Ga": 16.5}}, "structure": {"cell": {"a": 6.386, "b": 15.853, "c": 8.812, "beta": 110.08}, "sites": [["Pt", "4f", 0.1843, 0.0947, 0.1735], ["Pt", "4f", 0.191, 0.0948, 0.6719], ["Ga", "2e", 0.1808, 0.25, 0.2793], ["Ga", "2e", 0.1841, 0.25, 0.5639], ["Ga", "4f", 0.0551, 0.5587, 0.1384], ["Ga", "4f", 0.0557, 0.5593, 0.6379], ["Ga", "4f", 0.1897, 0.6658, 0.4223], ["Ga", "4f", 0.1997, 0.6661, 0.9238], ["Ga", "4f", 0.2837, 0.1706, 0.9472], ["Ga", "4f", 0.4039, 0.0692, 0.4757], ["Ga", "4f", 0.4232, 0.6679, 0.2351], ["Ga", "4f", 0.4288, 0.6678, 0.7261], ["Ga", "4f", 0.4999, 0.0007, 0.1429]], "relaxed_in": "r²SCAN", "starting_structure": "a calculated one from the Materials Project"}, "ground_state": {"method": "r²SCAN", "program": "our DFT code", "energy_above_hull_meV_per_atom": 0, "magnetic_order": "none"}, "notes_on_the_results": {"notes": ["The remaining notes are on the crystal's structure and ground state.", "Learned potentials relaxed some other structures of this formula and put them higher, and DFT didn't calculate them, so one may still be lower."]}, "run_times": {"this_property": ["Our DFT code, r²SCAN single point with Bader charges (48 atoms, 108 k-points): 2.9 min on 16 vCPUs (AMD EPYC)."]}}